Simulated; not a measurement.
{"formula": "La2Rh5SnB2", "space_group": "P4/mbm", "property": "electric field gradients and quadrupole couplings", "method": {"name": "r²SCAN", "program": "dft", "known_error": "In our tests on 74 crystals, 83 quadrupole couplings of various elements lay typically 10% from the measured ones, and within 25% four times in five, though small ones can be far off."}, "notes": ["The gradients are for atoms at rest. Vzz is the tensor's principal value of largest size. A coupling is the size of eQVzz/h, for the isotope's tabulated quadrupole moment Q (Stone, IAEA, INDC(NDS)-0833, 2021). A site's number counts its element's sites in the structure's order.", "Spin–orbit coupling is left out, which can move the gradients at and beside Sn. In our tests it moved some heavy elements' by next to nothing, and Bi's in Bi₂Se₃ by over half."], "caution": "Some of these results are doubtful; see the notes after them.", "values": {"sites": {"La": {"Vzz_1e21_V_per_m2": 27.5, "asymmetry": 0.24, "isotope": "139La", "quadrupole_coupling_size_MHz": 137, "highest_NQR_line_MHz": 29.1}, "Rh1": {"Vzz_1e21_V_per_m2": -9.18, "asymmetry": 0.69}, "Rh2": {"Vzz_1e21_V_per_m2": 6.61, "asymmetry": 0.38}, "Sn": {"Vzz_1e21_V_per_m2": 16.4, "asymmetry": 0.0}, "B": {"Vzz_1e21_V_per_m2": -0.44, "asymmetry": 0.84, "Vzz_axis": "along c", "isotope": "11B", "quadrupole_coupling_size_MHz": 0.428, "highest_NQR_line_MHz": 0.238}}}, "structure": {"cell": {"a": 9.805, "c": 3.293}, "sites": [["La", "4g", 0.1773, 0.6773, 0], ["Rh", "2c", 0, 0.5, 0.5], ["Rh", "8j", 0.0702, 0.2303, 0.5], ["Sn", "2a", 0, 0, 0], ["B", "4g", 0.3813, 0.8813, 0]], "relaxed_in": "r²SCAN", "starting_structure": "a calculated one from the Alexandria database"}, "ground_state": {"method": "r²SCAN", "program": "dft", "energy_above_hull_meV_per_atom": 50, "magnetic_order": "none"}, "notes_on_the_results": {"notes": ["By Löwdin's projections, B's p orbital along the axis of Vzz holds 0.87 electrons, and the two across it 0.79 each on average. These counts move charge from anions to cations, so they compare only between sites with like neighbours, and to about 0.03 electron. In our tests an imbalance of under 0.2 electron followed the gradient poorly.", "At La, Rh1, Rh2 and Sn, a coarser mesh of k-points may change the gradient by up to a quarter, or by 0.04 × 10²¹ V/m² where it is small.", "Where the asymmetry is near 1, Vzz's sign and axis say little."]}, "run_times": {"this_property": ["r²SCAN single point with electric field gradients, 2 runs (20 atoms): 12 s (600 k-points) and 18 s (288 k-points) on 16 vCPUs.", "r²SCAN single point (20 atoms, 288 k-points): 32 s on 16 vCPUs (Intel Xeon).", "Together these used 17 vCPU-minutes."]}}